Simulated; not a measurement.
{"formula": "Rb4PaNp3O12", "space_group": "C2/m", "property": "magnetic ground state among collinear orders", "method": {"name": "r²SCAN", "program": "dft", "known_error": "On compounds of Ce, Yb and the actinides in our tests, it told rightly whether a magnet has a net moment or is an antiferromagnet in 29 of 41, and gave moments to 30 of 43 that have no magnetic order."}, "notes": ["The moments are spins alone, and a site's is that within a sphere whose radius is about 0.4 of its atom's shortest bond.", "A label such as Np1 counts that element's sites, in the structure's order.", "The values with spin–orbit coupling rest on a further run, with no atom moved and the spins started along c. All the others leave it out. A small change in an actinide's spin doesn't show that the coupling matters little.", "The crystal's structure is within 0.1 Å of space group Immm.", "Few compounds of Pa have been made, so a missing competing phase is likelier than usual.", "A partly filled 5f shell has several states in r²SCAN, and a calculation can end in one that is up to 0.1 eV per atom above the lowest, with another gap and another ranking of the magnetic orders. An order of the 5f electrons can distort a crystal far more here than it really does: in our tests it strained a cubic one by 3.5%.", "The moments on neptunium are the spins alone, without the orbital moment, which opposes the spin and is usually as large or larger. The real moments on neptunium, and their order, may be quite different, or they may vanish.", "The fillings of the 5f orbitals in these states weren't compared, so some of the difference between them may not be a coupling of the spins.", "r²SCAN puts the filled 5f levels of neptunium too high and the empty ones too low, so the real gap may be much wider than r²SCAN's, as it was by 1.5 to 2 eV in our tests of three dioxides.", "With spin–orbit coupling a gap in r²SCAN is usually too narrow, so it needn't be nearer the real one than the gap without."], "caution": "Some of these results are doubtful; see the notes after them.", "values": {"magnetic_order": "ferrimagnetic", "kind_of_order_is_decided_in_this_method": false, "net_moment_μB_per_formula_unit": 2.0, "magnetisation_T": 0.071, "site_moments_μB": {"Np1": 1.78, "Np2": 1.79, "Np3": -1.73, "O2": 0.05, "O4": -0.08, "O1": -0.07, "O3": -0.04}, "with_spin_orbit": {"sizes_of_spin_moments_μB": {"Np": 1.66}, "net_spin_moment_μB_per_formula_unit": 1.88}, "without_it_on_the_same_k_points": {"sizes_of_spin_moments_μB": {"Np": 1.79}, "net_spin_moment_μB_per_formula_unit": 2.0}, "list_of_orders_from_another_structure_or_filling": [{"order": "spins opposed in 1/3 of the Np–Np pairs at 4.32 Å and half at 6.11 Å", "energy_meV_per_magnetic_atom": -38}, {"order": "parallel spins", "energy_meV_per_magnetic_atom": 0}, {"order": "spins opposed in 1/3 of the Np–Np pairs at 4.32 Å and 2/3 at 6.11 Å", "energy_meV_per_magnetic_atom": 14.3}, {"order": "the ground state's order (spins opposed in 2/3 of the Np–Np pairs at 4.32 Å and 2/3 at 6.11 Å)", "energy_meV_per_magnetic_atom": 28}, {"order": "spins opposed in all of the Np–Np pairs at 4.32 Å and none at 6.11 Å", "energy_meV_per_magnetic_atom": 44}]}, "structure": {"cell": {"a": 12.24, "b": 8.689, "c": 8.668, "beta": 134.65}, "sites": [["Rb", "4e", 0.25, 0.25, 0], ["Rb", "4f", 0.25, 0.25, 0.5], ["Pa", "2a", 0, 0, 0], ["Np", "2b", 0, 0.5, 0], ["Np", "2c", 0, 0, 0.5], ["Np", "2d", 0, 0.5, 0.5], ["O", "4g", 0, 0.265, 0], ["O", "4h", 0, 0.2661, 0.5], ["O", "4i", 0.0003, 0, 0.747], ["O", "4i", 0.2356, 0, 0.7362], ["O", "4i", 0.2379, 0, 0.235], ["O", "4i", 0.4979, 0, 0.246]], "relaxed_in": "r²SCAN", "starting_structure": "a calculated one from the Alexandria database"}, "ground_state": {"method": "r²SCAN", "program": "dft", "energy_above_hull_meV_per_atom": 43}, "notes_on_the_results": {"notes": ["By their coarse meshes of k-points, the list's energies can be several meV off.", "The runs in the list of orders had another structure, spin state or filling of the orbitals than the ground state, so their energies don't measure the coupling of its spins.", "The crystal's relaxation began in space group Im-3m with 20 atoms in the primitive cell, and didn't keep that symmetry.", "The magnetic order is undecided, since most of the net moment is that of Np spins, alone or in chains or layers, on which the other spins' couplings largely cancel, and no order was obtained that differs only in that these alternate. The values are for the one that ends lowest. Spins are opposed in all of the Np1–Np3 pairs at 4.33 Å and in all of the Np2–Np3 pairs at 4.34 Å. The pairs that O bridges at over 140° are Np–O–Np at 4.34 Å (179 to 180°), 2/3 opposed.", "This is the lowest state found from six collinear starts. The list's distances and energies, per Np, are from rougher runs with fewer k-points, on the structure to which parallel spins first relaxed. With the two compared states relaxed and with the full k-points, this state lies 22 meV per Np below parallel spins. The order that is lowest in the list ends 23 meV per Np above this one. The list leaves out the state without moments, which lies at +582.", "This order ends lower than in the list, after a relaxation that shifts atoms by up to 0.14 Å.", "Parallel spins gain 75 meV per Np by a distortion that changes the crystal's symmetry, to which an opposed order led, and the comparison allows for that. Much of that gain may come from another filling of the f orbitals, and not from the atoms' moves."]}}